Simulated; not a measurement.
{"formula": "SrCaO2", "space_group": "R-3m", "property": "relaxed structure and formation energy", "method": {"name": "r²SCAN", "program": "dft", "known_error": "On oxides and halides in our tests, it missed measured formation enthalpies by 0.07 eV per atom and volumes by 1% on average. Its competing phases and elements may have used one too. Put on one zero, their energies agreed within 0.13 meV per atom in nine of ten, but about one magnetic run in fifty ended in another state."}, "notes": ["A learned potential took the relaxation's first steps, and DFT finished it. No distortion of lower symmetry was looked for, except any that an order of spins or orbitals brings, so the crystal may be unstable against one.", "The hull is built from a list of measured and predicted phases of these elements, in the same method. Most of those were relaxed by a learned potential and then loosely by DFT, which in a few left the potential's cell as it was.", "The formation energy is relative to fcc Sr (ferromagnetic in r²SCAN, unlike the real metal; the moments lower that metal by about 8 meV per Sr atom), fcc Ca and O₂ molecules.", "The gap in r²SCAN is typically 20 to 30% too narrow, by our tests."], "caution": "Some of these results are doubtful; see the notes after them.", "structure": {"cell": {"a": 3.517, "c": 17.289}, "sites": [["Sr", "3a", 0, 0, 0], ["Ca", "3b", 0, 0, 0.5], ["O", "6c", 0, 0, 0.2452]], "relaxed_in": "r²SCAN", "before_relaxation": {"source": "a calculated one from the Alexandria database", "space_group": "R-3m", "cell": {"a": 3.55, "c": 17.431}, "sites": [["Sr", "3a", 0, 0, 0], ["Ca", "3b", 0, 0, 0.5], ["O", "6c", 0, 0, 0.2453]]}}, "values": {"formation_energy_eV_per_atom": -3.069, "energy_above_hull_meV_per_atom": 28, "cohesive_energy_eV_per_atom": 5.46, "band_gap_eV": 3.9, "gap_is_direct": false, "least_direct_gap_eV": 4.12, "density_g_per_cm3": 4.3, "volume_Å3_per_atom": 15.43, "magnetic_order": "none", "dimensions_of_bonding": 3, "is_polar": false, "nearest_neighbours_Å": {"Ca–O": 2.44, "Sr–O": 2.54}, "neighbours": {"Sr": "6 O at 2.54 Å [SrO₆ octahedron]", "Ca": "6 O at 2.44 Å [CaO₆ octahedron]", "O": "3 Ca at 2.44 Å and 3 Sr at 2.54 Å"}, "shortest_distances_of_other_pairs_Å": {"Sr–Sr": 3.52, "Ca–Ca": 3.52, "Sr–Ca": 3.53}, "lowest_mixture_of_other_formulas": [{"formula": "CaO", "space_group": "Fm-3m", "share_of_atoms": 0.5, "formation_energy_eV_per_atom": -3.219, "structure_is_from": "the Materials Project"}, {"formula": "SrO", "space_group": "Fm-3m", "share_of_atoms": 0.5, "formation_energy_eV_per_atom": -2.976, "structure_is_from": "the Materials Project"}], "energy_above_that_mixture_meV_per_atom": 28}, "notes_on_the_results": {"notes": ["Through its 6 O, Sr shares edges with 6 Sr and 6 Ca, and corners with 6 Ca. Through its 6 O, Ca shares edges with 6 Sr and 6 Ca, and corners with 6 Sr.", "Learned potentials relaxed some other structures of this formula and put them higher, and DFT didn't calculate them, so one may still be lower. The nearest is in space group P4/mmm, and is estimated to lie about 25 meV per atom higher.", "The relaxed crystal is itself among the listed phases, one from Alexandria.", "No moments survive from a start with parallel spins.", "The band gap is indirect, from Γ to the zone-boundary point k = (0, 0.5, 1). The least direct gap lies at the zone-boundary point k = (0, 0.5, 1). Here k is in the reciprocal axes of the conventional cell."]}, "run_times": {"relaxation_and_ground_state": ["The learned potential PET-MAD, first guess at the structure, which DFT may not use (4 atoms): 12 s on 4 vCPUs (Intel Xeon).", "r²SCAN single point, 2 runs (4 atoms): 6 s (196 k-points, spin-polarised) and 6 s (784 k-points) on 4 vCPUs (AMD EPYC).", "r²SCAN relaxation (4 atoms, 196 k-points, 5 steps): 6 s on 4 vCPUs (AMD EPYC).", "r²SCAN single point with band energies, 2 runs (4 atoms, 196 k-points): 4 s (bands at 8 k-points) and 7 s (bands at 98 k-points) on 4 vCPUs (AMD EPYC).", "Together these used 2.7 vCPU-minutes."]}}